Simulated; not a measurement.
{"formula": "C10H12N2O4S", "space_group": "P-1", "property": "band gap", "method": {"name": "HSE06, without phonons or spin–orbit coupling, but for the values that name the coupling", "program": "dft", "known_error": ""}, "notes": ["HSE06's band edges were sought on its k-mesh, at points where the ground state's bands lie at or near their edges, and where its own levels pointed to a narrower gap. So a place that symmetry doesn't fix is usually taken from those bands, and is only rough.", "Coordinates of k are in the reciprocal axes of the conventional cell."], "values": {"band_gap_eV": 3.54, "gap_type": "indirect", "valence_top_at": "zone-boundary point k = (0.5, 0, 0)", "conduction_bottom_at": "Γ", "least_direct_gap_eV": 3.64, "least_direct_gap_at": "near k = (−0.24, 0.05, 0.11)", "band_gap_with_spin_orbit_eV": 3.54}, "structure": {"cell": {"a": 7.758, "b": 8.437, "c": 8.907, "alpha": 94.19, "beta": 112.04, "gamma": 91.54}, "sites": [["C", "2i", 0.1103, 0.2162, 0.4535], ["C", "2i", 0.1718, 0.3552, 0.8431], ["C", "2i", 0.2213, 1.0023, 0.9844], ["C", "2i", 0.2402, 0.4752, 0.3476], ["C", "2i", 0.2743, 0.5329, 0.0785], ["C", "2i", 0.2816, 0.5753, 0.2429], ["C", "2i", 0.3401, 0.6694, 0.5634], ["C", "2i", 0.3448, 0.7331, 0.3085], ["C", "2i", 0.3704, 0.858, 0.2068], ["C", "2i", 0.3737, 0.7821, 0.4663], ["H", "2i", 0.028, 0.2983, 0.4946], ["H", "2i", 0.0341, 0.1003, 0.4125], ["H", "2i", 0.0732, 0.2526, 0.796], ["H", "2i", 0.08, 0.0071, 0.8968], ["H", "2i", 0.1231, 0.4528, 0.7671], ["H", "2i", 0.244, 0.2035, 0.5511], ["H", "2i", 0.2706, 0.1187, 0.0505], ["H", "2i", 0.3103, 0.3261, 0.8496], ["H", "2i", 0.3143, 0.9621, 0.9256], ["H", "2i", 0.3485, 0.6379, 0.7949], ["H", "2i", 0.4173, 0.9038, 0.5167], ["H", "2i", 0.4243, 0.8246, 0.7648], ["O", "2i", 0.1756, 0.398, 0.0042], ["O", "2i", 0.209, 0.8892, 0.094], ["O", "2i", 0.3534, 0.6153, 0.0133], ["O", "2i", 0.4825, 0.0682, 0.766], ["N", "2i", 0.2704, 0.5208, 0.502], ["N", "2i", 0.3753, 0.7117, 0.7205], ["S", "2i", 0.1385, 0.2816, 0.276]], "relaxed_in": "r²SCAN+rVV10", "starting_structure": "a measured one from the Crystallography Open Database"}, "ground_state": {"method": "r²SCAN+rVV10", "program": "dft", "energy_above_hull_meV_per_atom": 210, "band_gap_eV": 2.83, "magnetic_order": "none"}, "notes_on_the_results": {"notes": ["Spin–orbit coupling doesn't change the gap in r²SCAN on this structure, and so is taken not to change HSE06's.", "The remaining notes are on the crystal's structure and ground state.", "Its volume ends 8% smaller than in the measured structure from which it began. The calculation leaves out thermal and zero-point expansion."]}, "run_times": {"this_property": ["HSE06 single point with band energies (58 atoms, 3×3×3 k-mesh, bands at 8 k-points): 37 s on 32 vCPUs (Intel Xeon).", "r²SCAN single point, 2 runs (58 atoms): 10 s (3×3×3 k-mesh) and 19 s (80 k-points) on 16 vCPUs (AMD EPYC).", "r²SCAN single point with band energies, 3 runs (58 atoms, 3×3×3 k-mesh): from 10 s (bands at 15 k-points) to 28 s (bands at 107 k-points) on 16 vCPUs (AMD EPYC), summing to 56 s.", "r²SCAN+SOC single point with band energies (58 atoms, 3×3×3 k-mesh, with a search for the band edges over many further k-points): 26 s on 16 vCPUs (AMD EPYC).", "Together these used 49 vCPU-minutes.", "Of these, the runs added for a study of the band edges with spin–orbit coupling (methods run: r²SCAN, r²SCAN+SOC) used 30 vCPU-minutes.", "A calculation may also rest on runs that weren't added for it."]}}